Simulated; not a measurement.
{"formula": "Ag2FeTeO6", "space_group": "P2_1/c", "property": "orbital make-up of the electronic states", "method": {"name": "r²SCAN+U (U = 2.5 eV on Fe), with Löwdin's projections of the states", "program": "our DFT code", "known_error": "In our tests on eleven compounds of Cr to Ni, VASP's U, which acts on other orbitals than our DFT code's, gave the d states 1 to 9 points more of the valence edge, in one made the lowest empty state another band's, and moved the d states' centre up by up to 0.4 eV and the anion's p down by up to 0.6 in the five where those were compared, while another choice of orbitals often changes a share by 10 to 60% of itself."}, "notes": ["Our DFT code projects the states on free atoms' orbitals, made orthogonal by Löwdin's method, and our own script averages over energy, so counts and shares are approximate.", "A shell's centre is the mean energy of the middle 80% of its filled states, over all its element's atoms, and its marks are the means around their 10% and 90% points. Its count includes its share of the bonds, so a formally empty shell has one too.", "What a shell has below the lowest energy that is counted, as in the 2s bands of N, O and F, is left out, so its count can be short.", "Energies are from the Fermi level, and states are counted down to −12 eV, or −17 for Te 5s. A shell may have gaps between its marks, so its centre is a mean and needn't be a level. Weight in a distant band can pull a mark far out, and the centre too.", "The U lowers the filled states of the shell that it acts on and raises the empty ones, so these figures depend on its size.", "Densities of states are of both spins, and are converged to about 5%, except beside narrow peaks and in dips. Those at the Fermi level are averaged over about 0.1 eV, so beside a steep edge they take in its tail.", "The rest of the states lies in shells that aren't named, such as most elements' outer s, or in no orbital, as between the atoms. Most metals' empty p shells aren't projected on, so their neighbours' counts and shares take in part of that weight.", "These states are calculated without spin–orbit coupling, which would split Te 5p.", "The remaining notes are on the crystal's structure and ground state.", "r²SCAN+U can choose the wrong magnetic order, or give one to a crystal that really has none."], "caution": "The crystal's structure or ground state is in some doubt; see the notes after the results.", "structure": {"cell": {"a": 5.475, "b": 5.462, "c": 9.401, "beta": 125.55}, "sites": [["Ag", "4e", 0.2514, 0.0075, 0.7496], ["Fe", "2a", 0, 0, 0], ["Te", "2d", 0.5, 0, 0.5], ["O", "4e", 0.1696, 0.1728, 0.4801], ["O", "4e", 0.2972, 0.0148, 0.253], ["O", "4e", 0.3086, 0.6889, 0.4801]], "relaxed_in": "r²SCAN+U (U = 2.5 eV on Fe)", "starting_structure": "a calculated one from the Alexandria database"}, "values": {"filled_shells": {"Ag 4d": {"electrons_per_atom": 9.7, "centre_eV": -2.43, "lower_mark_eV": -4.3, "upper_mark_eV": -0.8}, "Fe 3d": {"electrons_per_atom": 5.6, "centre_eV": -6.74, "lower_mark_eV": -8.1, "upper_mark_eV": -2.9}, "Te 5s": {"electrons_per_atom": 0.7, "centre_eV": -10.73, "lower_mark_eV": -11.1, "upper_mark_eV": -7.3}, "Te 5p": {"electrons_per_atom": 1.2, "centre_eV": -6.6, "lower_mark_eV": -8.0, "upper_mark_eV": -3.5}, "O 2p": {"electrons_per_atom": 5.1, "centre_eV": -3.6, "lower_mark_eV": -7.1, "upper_mark_eV": -1.0}}, "states_at_the_fermi_level_per_eV_per_atom": 0.15, "mean_states_per_eV_per_atom_in_ranges_from_the_fermi_level": {"−1.5 to 0 eV": 0.64, "−0.3 to 0 eV": 0.22, "0 to 0.3 eV": 0.28, "0 to 1.5 eV": 0.088}, "shares_at_the_fermi_level_percent": {"O 2p": 50, "Ag 4d": 45, "Fe 3d": 1, "the rest": 2}, "states_at_the_fermi_level_per_eV_per_atom_of_its_element": {"Ag 4d": 0.34, "Fe 3d": 0.02, "Te 5s": 0.002, "Te 5p": 0.006, "O 2p": 0.12}}, "ground_state": {"method": "r²SCAN+U", "program": "our DFT code", "energy_above_hull_meV_per_atom": 77, "magnetic_order": "ferrimagnetic"}, "notes_on_the_results": {"notes": ["Within 1.5 eV of the Fermi level the density of states, per eV and atom and averaged over about 0.1 eV, is highest (0.86) at −0.95 eV. Unaveraged, it is under 0.002, as in a gap or a very light band, from about +0.38 to +1.18 eV.", "The remaining notes are on the crystal's structure and ground state.", "In its magnetic order, a distortion strains the crystal by up to 0.2% and shifts atoms by up to 0.03 Å, which is averaged out in the structure that is given.", "The electrons with a U may settle in several states, and this is the lowest that a search found in this cell.", "The crystal comes out as a metal with its U, which suits insulators: a U favours moments, and an order of charges or orbitals that would open a gap can be missed."]}, "run_times": {"this_property": ["Our DFT code, r²SCAN+U single point with density of states (20 atoms, 245 k-points, 1,296-point k-mesh for the density of states, spin-polarised): 4.4 min on 16 vCPUs (AMD EPYC)."]}}